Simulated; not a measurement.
{"formula": "CsBi4Te6", "space_group": "C2/m", "property": "a calculation that gave no result", "of": "the gap in a hybrid made for molecules, with unscreened exchange at long range", "method": {"name": "a long-range corrected hybrid, starting from the crystal as relaxed in r²SCAN+rVV10", "program": "The DFT code and perhaps", "settings": {"hybrid": "LC-wPBE"}, "in_general": "CAM-B3LYP (Yanai et al., 2004) and LC-ωPBE (Vydrov and Scuseria, 2006) lack a crystal's screening. Spin–orbit coupling and zero-point motion are left out. Allowing for those, in our tests CAM-B3LYP's gaps were 1 to 3 eV too wide in semiconductors and main-group oxides, and LC-ωPBE's 4 to 5, reaching 5 and 7 with partly filled d shells. CAM-B3LYP was within about 1 eV in alkali halides and alkaline-earth fluorides. The DFT code gives the levels and the moments. Our own scripts find the band edges, taking levels between the k-mesh's points from a like hybrid of shorter range."}, "notes": ["Its times may leave out other runs that it had begun."], "structure": {"cell": {"a": 52.026, "b": 4.397, "c": 14.53, "beta": 101.23}, "sites": [["Cs", "4i", 0.0542, 0, 0.0111], ["Cs", "4i", 0.3129, 0, 0.9845], ["Bi", "4i", 0.0149, 0, 0.2931], ["Bi", "4i", 0.0404, 0, 0.6387], ["Bi", "4i", 0.1359, 0, 0.2515], ["Bi", "4i", 0.1634, 0, 0.5912], ["Bi", "4i", 0.2646, 0, 0.2431], ["Bi", "4i", 0.2873, 0, 0.5894], ["Bi", "4i", 0.3848, 0, 0.223], ["Bi", "4i", 0.4105, 0, 0.5605], ["Te", "4i", 0.0808, 0, 0.2882], ["Te", "4i", 0.1055, 0, 0.6006], ["Te", "4i", 0.1244, 0, 0.9186], ["Te", "4i", 0.2027, 0, 0.2576], ["Te", "4i", 0.2251, 0, 0.575], ["Te", "4i", 0.2393, 0, 0.8976], ["Te", "4i", 0.3242, 0, 0.2592], ["Te", "4i", 0.346, 0, 0.5721], ["Te", "4i", 0.3775, 0, 0.8881], ["Te", "4i", 0.4418, 0, 0.2182], ["Te", "4i", 0.4665, 0, 0.5345], ["Te", "4i", 0.4922, 0, 0.8523]], "relaxed_in": "r²SCAN+rVV10", "starting_structure": "a measured one from the Crystallography Open Database"}, "notes_on_the_results": {"notes": ["The run of LC-ωPBE didn't finish."]}, "run_times": {"this_calculation": ["LC-ωPBE single point (44 atoms, 10 k-points): 35 min on 32 vCPUs (AMD EPYC).", "The DFT code, double-range-separated hybrid single point with band energies, unfinished (44 atoms, 10 k-points, bands at 3 k-points): 13 h on 32 vCPUs (AMD EPYC).", "Together these used 418 vCPU-hours."]}}